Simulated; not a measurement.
{"formula": "Zn3O(SO4)2", "space_group": "P2_1/m", "property": "point defect", "of": {"defect": "In on Zn's site", "site": ["Zn", "2a", 0, 0, 0]}, "method": {"name": "r²SCAN supercell at one k-point, searched from several starting structures in PBEsol, relaxed in VASP, given its energies by single points in our DFT code, corrected for its size, and set against HSE06's band edges", "program": "VASP 6.6.1 for the supercells' structures, with our DFT code for their energies, our DFT code for the band edges and the permittivity, and pydefect 0.10.1 for the correction", "known_error": "Twenty donors' levels were 0.15 eV from measured ones on average, but the seven deeper than 0.1 eV were 0.4 off and the worst 1.4; formation energies were 0.5 eV off for Schottky and Frenkel pairs, nearly all in halides, and a like calculation of neutral oxygen vacancies was 0.8 eV off. All those tests but the oxygen vacancies' had VASP's energies for the supercells, and not our DFT code's. The cells weren't relaxed again in our DFT code, which would usually change the energies only slightly. A capture's relaxation and emission peak are more sensitive to that."}, "notes": ["The remaining notes are on the crystal's structure and ground state.", "The gap in r²SCAN is typically 20 to 30% too narrow, by our tests."], "caution": "Some of these results are doubtful; see the notes after them.", "values": {"host_band_gap_eV": 5.62, "stable_charges": [1, -1], "transition_levels": [{"charges": "+1/-1", "above_valence_band_eV": 4.33, "below_conduction_band_eV": 1.29}], "formation_energy_with_fermi_level_at_valence_band_top_eV": {"+1": -2.28, "0": 2.49, "-1": 6.38}, "formation_energy_with_fermi_level_in_mid_gap_eV": 0.53, "growth_for_these_energies": {"favours_the_defect": "most", "chemical_potentials_from_elements_at_0_K_eV": {"In": -1.84, "Zn": -1.41}, "in_equilibrium_with": ["the phases into which the crystal would decompose, in its place", "solid ZnO from the Materials Project", "solid ZnSO₄ (structure by analogy)", "solid In₂O₃ from the Materials Project", "solid ZnS from the Materials Project"]}, "capture_of_a_carrier": {"charge_before": -1, "captures": "hole", "zero_phonon_line_eV": 3.89, "relaxation_energy_eV": 1.49, "mean_phonon_energy_meV": 49, "huang_rhys_factor": null, "classical_barrier_to_nonradiative_capture_eV": 0.97, "emission_peak_if_radiative_eV": 2.4, "emission_width_at_300_K_eV": 0.74}}, "structure": {"cell": {"a": 7.397, "b": 6.651, "c": 7.934, "beta": 117.83}, "sites": [["Zn", "2a", 0, 0, 0], ["Zn", "2e", 0.1662, 0.25, 0.7778], ["Zn", "2e", 0.3743, 0.25, 0.2572], ["S", "2e", 0.5556, 0.25, 0.7143], ["S", "2e", 0.8489, 0.25, 0.3], ["O", "2e", 0.1301, 0.25, 0.008], ["O", "2e", 0.3983, 0.25, 0.5135], ["O", "2e", 0.4529, 0.25, 0.8351], ["O", "2e", 0.6333, 0.25, 0.2556], ["O", "2e", 0.9775, 0.25, 0.506], ["O", "4f", 0.1085, 0.5698, 0.7869], ["O", "4f", 0.3108, 0.5703, 0.2422]], "relaxed_in": "r²SCAN", "starting_structure": "a measured one from the Crystallography Open Database"}, "ground_state": {"method": "r²SCAN", "program": "our DFT code", "energy_above_hull_meV_per_atom": 6, "magnetic_order": "none"}, "notes_on_the_results": {"notes": ["Charges from +1 to −1 were calculated, in a supercell of 84 atoms whose images lie 9.9 Å apart. There, at one mean-value k-point, away from Γ, VASP relaxed 14 defect structures with PBEsol, and then, with r²SCAN, the best at each charge that the defect held. A relaxation stops, often at its first step in the second functional, once it is predicted to gain under 4 meV more in the first or 8 meV in the second, and that gain is counted. One that runs out of steps may have up to 50 meV left. The size correction (after Kumagai and Oba) uses a static permittivity of 7.2 to 14.0 by axis. Of three sites it is on the one that is lowest at a charge of +1, by 0.27 and 0.42 eV in PBEsol. Its other charges were started only there, and on another site its levels may differ.", "Aligned by the mean electrostatic potential, HSE06's valence-band top lies 0.96 eV below r²SCAN's, and its conduction-band bottom 0.51 eV above r²SCAN's, whose gap is 4.15 eV with the supercell's settings. Unless it is said below, a deep level stays put while those edges move, so its depth changes by that edge's shift.", "The formation energies and levels are from single points in our DFT code with r²SCAN, at the same k-point, on the structures that VASP relaxed: the perfect cell's and the defect's at charges of +1, 0 and −1. The elements' energies are our DFT code's too, as the chemical potentials are. The structures, the spins, the orbitals that decide which states count and the relaxation that follows a capture are VASP's. So are r²SCAN's own gap and band edges above, and the energy by which the perfect crystal traps a carrier, which therefore compares only roughly with the energies here.", "The level (+1/−1) takes more than one electron at once (negative U), and there the charge 0 lies 0.44 eV higher.", "At a charge of +1, it has 6 O at 2.03 to 2.26 Å, where Zn had 6 O at 1.91 to 2.25 Å. At a charge of −1, it has 3 O at 2.25 to 2.43 Å and 1 Zn at 2.69 Å, where Zn had 6 O at 1.91 to 2.25 Å (of which 3 O are now 2.84 to 3.17 Å away), and lies 1.0 Å off the site, and 2 O atoms have moved 1.2 to 1.3 Å away from the defect's site.", "These energies put the crystal 6 meV per atom above its competing phases of other formulas, which is within the functional's error, so it is taken as level with them, which narrows the chemical potentials' range or fixes them.", "At a charge of −1 the defect can capture a hole from the valence-band top, which frees 3.89 eV. The atoms then move, by 14.3 amu^½ Å in mass-weighted distance, and give 1.49 eV to phonons, so the emission peaks at 2.40 eV. Of that relaxation, 0.44 eV is the correction for the cell's size, mostly for the ions' polarisation beyond it. The motion and its forces are only those within the cell. By the forces that set off that motion, the phonons' mean energy is 49 meV, and so the Huang–Rhys factor is 30. That makes the band 0.64 eV wide at half its height in the cold, and 0.74 eV at 300 K. The two states' parabolas cross 0.97 eV up, which is the classical barrier to capture without light. Any error in HSE06's gap passes into these energies. This capture is at the level (0/−1), 3.89 eV above the valence-band top and 1.73 eV below the conduction-band bottom. That isn't among the levels above, since the state at a charge of 0 misses being stable by 0.44 eV where it comes nearest. In that state, with one unpaired electron and 43% of the atoms' spin on one In, it has 6 O at 2.13 to 2.44 Å, where Zn had 6 O at 1.91 to 2.25 Å. Stiff modes rule the phonons' mean energy, and far softer ones the atoms' motion, so that Huang–Rhys factor can't be trusted. The hole is taken from its band's edge, though by this method it first traps itself in this crystal, by 0.58 eV, which would lower the zero-phonon line by as much. In our tests in GaN, this method's emission peaks were 0.15 to 0.9 eV too low.", "At a charge of −1 at least one starting structure didn't settle, or rearranged the whole cell, and is left out.", "O₂ is taken as no richer than at 1000 K and 1 bar, and all else is at 0 K. With the Fermi level less than 2.28 eV above the valence-band top its energy is below zero, so it would form until it had pushed the Fermi level back.", "Only the nearest neighbours are listed, so longer bonds may be left out. HSE06 often makes so wide a gap too narrow, by a few tenths of an eV or, in the widest, by over 2 eV, so levels may lie further from one edge or both than is given, and one just inside the true gap may be missed. The edges' error also passes into the formation energies of charged states, and of those with a shallow or localised carrier."]}, "run_times": {"this_property": ["Our DFT code, r²SCAN single point (28 atoms, 36 k-points): 11 s on 4 vCPUs (AMD EPYC).", "Our DFT code, HSE06 single point (28 atoms, 20 k-points): 59 s on 16 vCPUs (AMD EPYC).", "Our DFT code, r²SCAN single point with band energies (28 atoms, 64 k-points, bands at 4 k-points): 9 s on 16 vCPUs (AMD EPYC).", "Our DFT code, r²SCAN DFPT Γ-point phonons, permittivity and Born charges with their ground state (28 atoms, 36 k-points, further k-points of its own for the field's response): 91 s on 16 vCPUs (AMD EPYC).", "pydefect, finite-size charge corrections, 14 runs: 2 to 3 s each on 4 vCPUs (AMD EPYC), summing to 30 s.", "Our DFT code, r²SCAN single point, 4 runs (84 atoms, 1 k-point): from 25 s (charged cell) to 43 s (spin-polarised) on 4 vCPUs (Intel Xeon), summing to 2.3 min.", "Its runs, timed or not, include those on the perfect crystal, and any on an element, but not those behind its hull of competing phases."]}}